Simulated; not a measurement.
{"formula": "LiCmMo2O8", "space_group": "I-4", "property": "refractive index and optical absorption", "method": {"name": "r²SCAN by independent particles, moved to HSE06's gap, without excitons, local fields, phonons or spin–orbit coupling", "program": "dft", "known_error": "We have no test on magnets, and in our tests on 54 other crystals with direct gaps over 1.2 eV, it missed the refractive index measured below the gap by 3% on average."}, "notes": ["In a magnet one shift for all transitions is crude, and those within an ion's own shell, which colour many such crystals, are missing. If p, d or f levels of Cm form a band edge, spin–orbit coupling mixes them, which can brighten a weak or forbidden transition, though not one that parity forbids. r²SCAN misplaces the f levels of Cm, so the transitions from or to them are unreliable.", "Spin–orbit coupling, which is left out, narrows the band gap by an estimated 0.48 eV, and may move the onsets by as much.", "The onsets share the error of HSE06's gap. We have no test on such magnets, and in our tests on four magnetic dioxides of actinides HSE06 missed the measured gap by 0.3 eV on average.", "The remaining notes are on the crystal's structure and ground state.", "Nearly all the compounds of Cm from which the hull is built are copies of like elements' compounds, so a missing competing phase is likelier than usual.", "In a wide-gap oxide of Ti, V, Nb, Ta, Mo or W, the gap in r²SCAN is typically 0 to 15% below the measured edge of absorption, by our tests.", "With spin–orbit coupling a gap in r²SCAN is usually too narrow, so it needn't be nearer the real one than the gap without.", "r²SCAN can choose the wrong magnetic order, or give one to a crystal that really has none."], "caution": "Some of these results are doubtful; see the notes after them.", "values": {"refractive_index_at_long_wavelengths": 2.12, "electronic_permittivity": 4.49, "refractive_index_at_589_nm": 2.17, "refractive_index_at_589_nm_by_polarisation": {"across c": 2.2, "along c": 2.12}, "birefringence_at_long_wavelengths": 0.067, "birefringence_at_589_nm": 0.074, "abbe_number": 29, "onset_of_direct_absorption_at_1_per_μm_eV": 4.76, "onset_above_band_gap_eV": 0.24, "onset_of_direct_absorption_at_10_per_μm_eV": 4.96, "direct_absorption_at_589_nm_per_μm": 0, "efficiency_of_an_ideal_solar_cell_0.5_μm_thick_by_direct_absorption_percent": 0.0}, "structure": {"cell": {"a": 5.219, "c": 11.263}, "sites": [["Li", "2a", 0, 0, 0], ["Cm", "2c", 0, 0.5, 0.25], ["Mo", "2b", 0, 0, 0.5], ["Mo", "2d", 0, 0.5, 0.75], ["O", "8g", 0.152, 0.2554, 0.8346], ["O", "8g", 0.1518, 0.7602, 0.4129]], "relaxed_in": "r²SCAN", "starting_structure": "a guess, made by putting other elements into another crystal's structure, with its cell estimated from like compounds, by learned potentials and a fit to DFT's volumes"}, "ground_state": {"method": "r²SCAN", "program": "dft", "energy_above_hull_meV_per_atom": 8, "magnetic_order": "antiferromagnetic"}, "notes_on_the_results": {"notes": ["Every transition is moved up by 1.44 eV, which makes the least direct gap 4.55 eV, as in HSE06. The band gap in HSE06 is 4.52 eV, and without phonons nothing is absorbed between the two.", "The transition across r²SCAN's least direct gap is weak: its Kane energy 2|p|²/m is 0.01 eV, as a mean over polarisations (0.00 across c and 0.04 along c). The first transition at that point whose mean Kane energy is 1 eV or more lies 1.39 eV higher.", "The polarisations' onsets lie close together: their spread, from where one reaches 1 per μm to where all do, is 0.03 eV.", "Up to 12 eV, the mean ε₂, smoothed by 0.1 eV, has peaks of 6.3 at 6.3 eV and 6.7 at 9.6 eV.", "The order of its spins splits polarisations that the given structure makes alike, so the spread of the onsets is unsure, and the birefringence may owe something to that order."]}, "run_times": {"this_property": ["HSE06 single point with band energies (24 atoms, 3×3×3 k-mesh, bands at 7 k-points, spin-polarised): 8.7 min on 16 vCPUs (Intel Xeon).", "r²SCAN single point with independent-particle optics, 2 runs (24 atoms, 128 k-points, spin-polarised): 77 s (1 k-point for the optics, 81 empty bands) and 26 min (112 empty bands, k·p interpolation between the k-points) on 16 vCPUs (Intel Xeon).", "Together these used 9.5 vCPU-hours."]}}